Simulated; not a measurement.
{"formula": "Na2Cr2O7", "space_group": "P-1", "property": "surface energy and band edges", "of": {"face": "(0 0 1)", "terminations": ["Na, with Na at 0.38 Å and 3 O at 0.57 Å beneath it as cut", "Na, with NaO at 0.86 Å beneath it as cut"]}, "method": {"name": "r²SCAN on a slab, with HSE06 for the band edges that are marked so", "program": "dft", "known_error": "In our tests on ten faces, ionisation energies were on average 0.4 eV off in HSE06 and 0.8 in r²SCAN, and up to 1.1 and 1.7 too low (MgO), and seven faces' affinities 0.3 and 0.4 eV off on average, and up to 0.9 and 1.2; the surface energy is untested."}, "notes": ["The cut breaks 16.4 Na–O (2.33 to 2.66 Å) bonds per nm², for the two new faces together.", "The slab's two sides differ, so its energy and stress are their means, and any pair of numbers is in the order of the terminations.", "The slab is bare and stoichiometric. A learned potential (PET-OMat) chose its cut and starting positions, from which r²SCAN relaxed it, with its middle held. A reconstruction may have been missed.", "The remaining notes are on the crystal's structure and ground state.", "In a chromate or an alkali metal's vanadate, the gap in r²SCAN can be too wide, as four were by 15 to 23% in our tests."], "values": {"mean_surface_energy_J_per_m2": 0.3, "ionisation_energy_eV": [6.98, 6.6], "electron_affinity_eV": [4.15, 3.76], "ionisation_energy_hse06_eV": [7.79, 7.4], "electron_affinity_hse06_eV": [3.75, 3.36], "mean_tensile_surface_stress_averaged_over_directions_N_per_m": 0.1, "outer_atoms_move_out_from_slab_middle_A": [{"Na": -0.33}, {"Na": -0.32}]}, "structure": {"cell": {"a": 7.698, "b": 9.252, "c": 9.936, "alpha": 75.97, "beta": 70.97, "gamma": 70.38}, "sites": [["Na", "2i", 0.0254, 0.0982, 0.2382], ["Na", "2i", 0.033, 0.2663, 0.8547], ["Na", "2i", 0.4682, 0.7897, 0.3194], ["Na", "2i", 0.473, 0.3921, 0.2788], ["Cr", "2i", 0.1719, 0.5899, 0.5813], ["Cr", "2i", 0.2059, 0.1565, 0.4915], ["Cr", "2i", 0.2979, 0.3735, 0.0343], ["Cr", "2i", 0.3207, 0.9091, 0.9478], ["O", "2i", 0.0723, 0.3337, 0.4125], ["O", "2i", 0.0929, 0.1206, 0.6578], ["O", "2i", 0.1164, 0.311, 0.0603], ["O", "2i", 0.1442, 0.8637, 0.9327], ["O", "2i", 0.2062, 0.4154, 0.664], ["O", "2i", 0.2265, 0.0223, 0.4049], ["O", "2i", 0.2296, 0.6956, 0.6575], ["O", "2i", 0.2392, 0.5248, 0.1095], ["O", "2i", 0.2933, 0.914, 0.114], ["O", "2i", 0.3012, 0.5926, 0.4164], ["O", "2i", 0.3304, 0.0753, 0.8537], ["O", "2i", 0.3988, 0.4066, 0.8658], ["O", "2i", 0.4102, 0.1793, 0.4748], ["O", "2i", 0.4664, 0.2324, 0.1197]], "relaxed_in": "r²SCAN", "starting_structure": "a calculated one from the Materials Project", "slab": {"atoms": 132, "thickness_A": 27.9, "surface_cell": {"a": 7.7, "b": 9.25, "gamma": 70.4}}}, "ground_state": {"method": "r²SCAN", "program": "dft", "energy_above_hull_meV_per_atom": 0, "magnetic_order": "none"}, "run_times": {"this_property": ["The learned potential PET-OMat, first guess at the structure, which DFT may not use (44 atoms): 17 s on 4 vCPUs (AMD EPYC).", "The learned potential PET-OMat, screening and relaxations of candidate slabs, 4 runs: from 2.9 min (at most 128 atoms, 1 face) to 18 min (at most 200 atoms, 8 faces) on 16 vCPUs, summing to 35 min.", "r²SCAN relaxation in a fixed cell, 10 runs (cell with vacuum): from 59 s (88 atoms, 4 k-points, 5 steps) to 3.2 min (132 atoms, 6 k-points, 8 steps) on 16 vCPUs, summing to 17 min.", "r²SCAN single point, 18 runs: from 15 s (44 atoms, 3×3×3 k-mesh) to 3.1 min (132 atoms, 6 k-points, cell with vacuum) on 16 vCPUs, summing to 20 min.", "r²SCAN single point with band energies, 7 runs: from 13 s (44 atoms, 18 k-points, bands at 1 k-point) to 10 min (132 atoms, 9 k-points, bands at 17 k-points, cell with vacuum) on 16 vCPUs (Intel Xeon), summing to 23 min.", "HSE06 single point with band energies (44 atoms, 18 k-points, bands at 2 k-points): 52 s on 32 vCPUs (Intel Xeon).", "HSE06 single point, 4 runs (88 atoms, 4 k-points, cell with vacuum): 2.0 to 7.0 min each on 16 vCPUs, summing to 16 min.", "Together these used 30 vCPU-hours.", "These runs were for 5 cuts of its faces together."]}}